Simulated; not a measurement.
{"molecule": "SiCl3(OMe)", "what": "The cross section and rate for the ionisation of trichloro(methoxy)silane by electrons, with its polarisability, in the gas", "formula": "CH3Cl3OSi", "ligands": {"OMe": "methoxo"}, "about": "Each species is calculated as one molecule in vacuum, in its lowest form found. Molecules are chosen to fill series, and some have never been made.", "series": ["The ions of MCl3(OMe), in the gas", "The ions of Si(OMe)X3, in the gas", "The ions of SiCl3X, in the gas", "The ions of SiClₙ(OMe), in the gas", "The ions of SiCl₄₋ₙ(OMe)ₙ, in the gas"], "method": {"structure": "The lowest form found of the neutral, a singlet, from starts that the learned potential OrbMol-v2 proposed. It was relaxed in ωB97X-D3(BJ), in PySCF.", "cross_section": "The binary-encounter-Bethe (BEB) model of Kim and Rudd (Phys. Rev. A 50, 3954), a formula with no fitted constant, on the binding and kinetic energies of Hartree–Fock orbitals from PySCF 2.15.1. Those are in def2-TZVP. The level with the largest share (57%) of the orbital that ωB97X-D3(BJ)'s ion lacks is moved to ωB97M-V's vertical ionisation energy, as is any that lies above that, and the others keep Hartree–Fock's energies, which are often too deep. The rates depend strongly on those levels, so they're rougher than the peak. It's the total over all the ions that a collision gives, but leaves out excitation followed by autoionisation. Orbitals of like energies are listed together. Atoms beyond Ne have that basis uncontracted, and SBKJC core potentials, after Huo and Kim (Chem. Phys. Lett. 319, 576). Ionisation from those cores is left out.", "on_G₀W₀'s_levels": "The same sum, on ωB97X-D3(BJ)'s orbitals in that basis, with their binding energies from PySCF's G₀W₀ (density-fitted, by analytic continuation), and with no level moved. Each estimates a band of the photoelectron spectrum, without spin–orbit coupling, though beyond about 20 eV a real band often breaks up into satellites. Levels that DFT puts deeper than 40 eV only keep DFT's energies, and are marked so. A level's make-up is Löwdin's, in the free atoms' orbitals.", "dipole_and_polarisability": "ωB97M-V without its VV10 term, in PySCF, with all electrons in x2c-TZVPPall and diffuse functions. The polarisability is the electronic part alone, from the dipole in small static fields."}, "checks_against_measurements": ["On 13 measured peak cross sections of main-group molecules (etchants, CO2 and halides of Si, Ga, Ge and Sn), BEB on Hartree–Fock's levels is off by a mean of 1.54 Å² (20.6%), and it misses the limits that were set beforehand (20% in values, 50% in their differences, and 85% of those with the right sign). Its mean signed error is -9.8%, and its largest is 3.71 Å². Its differences between related molecules are 38% off, and 10 of the 11 that are clearly not zero have the right sign. On those 13, BEB on G₀W₀'s levels is off by 22.7%, and misses the limits too. On 7 more (alcohols, oxides of nitrogen and C2H2), which are too few to judge, the two are off by 12.5% and 20.6%, or 16.1% and 19.5% with a rough value for SiMe4.", "The rates, and the cross sections away from the peak, aren't checked.", "On 240 measured photoelectron bands up to 20 eV, of 50 small closed-shell molecules with no metal (matched in order), G₀W₀ is off by a mean of 0.24 eV (1.6%) and at most 1.0 eV, which passes the limit of 3% that was set beforehand. On 58 measured first bands of closed shells, many with heavy atoms, G₀W₀ is off by a mean of 0.15 eV (1.3%) and at most 0.5 eV, which passes the limit of 3% that was set beforehand. Radicals' aren't checked.", "On 16 measured polarisabilities (of hydrides, halides, three metallocenes and OsO4), ωB97M-V is off by a mean of 0.31 Å³ (3.6%), which passes the limit of 6% that was set beforehand, as do its trends. It had no case like this one, so this counts as unchecked."], "vertical_ionisation_energy_eV": {"ωB97M-V": 11.38, "PBE0-D3(BJ)": 11.0, "r²SCAN-D4": 10.65, "B2GP-PLYP-D3(BJ)": 11.53, "CCSD(T)": 11.6}, "Hartree–Fock_orbitals_[binding_eV,kinetic_eV,electrons]": [[12.6, 25.4, 2], [12.8, 31.6, 2, "moved to the ionisation energy"], [12.9, 26.0, 2], [13.4, 40.2, 2], [13.5, 33.4, 2], [13.8, 25.2, 4], [14.2, 33.9, 2], [15.6, 23.6, 4], [17.7, 33.8, 4], [18.1, 35.8, 2], [20.0, 35.2, 2], [26.1, 41.1, 2], [30.1, 14.9, 4], [31.2, 13.6, 2], [37.8, 68.3, 2], [307.5, 436.0, 2], [560.1, 794.4, 2]], "BEB_cross_section_Å²": {"12 eV": 0.0596, "15 eV": 1.13, "20 eV": 4.44, "30 eV": 9.51, "50 eV": 13.9, "70 eV": 15.0, "100 eV": 14.7, "200 eV": 11.7, "500 eV": 6.86, "1000 eV": 4.15}, "its_peak": {"eV": 77, "Å²": 15.0}, "BEB_rate_coefficient_for_Maxwellian_electrons_m³_per_s": {"kT = 2 eV": {"value": 1.6e-16, "with_the_methods'_highest_and_lowest_ionisation_energies": [1.5e-16, 1.8e-16]}, "kT = 3 eV": {"value": 1.8e-15, "with_the_methods'_highest_and_lowest_ionisation_energies": [1.7e-15, 2e-15]}, "kT = 5 eV": {"value": 1.5e-14, "with_the_methods'_highest_and_lowest_ionisation_energies": [1.5e-14, 1.6e-14]}, "kT = 10 eV": {"value": 9.2e-14, "with_the_methods'_highest_and_lowest_ionisation_energies": [9.1e-14, 9.4e-14]}}, "on_G₀W₀'s_levels": {"G₀W₀_levels_[binding_eV,kinetic_eV,electrons,make-up]": [[11.8, 44.4, 2, "43% O 2p, 43% Cl 3p"], [11.9, 27.2, 2, "94% Cl 3p"], [12.2, 33.1, 2, "76% Cl 3p"], [12.5, 31.3, 2, "71% Cl 3p"], [12.6, 38.6, 2, "49% Cl 3p, 30% O 2p"], [13.0, 24.0, 4, "94% Cl 3p"], [13.3, 27.3, 2, "72% Cl 3p"], [14.8, 24.0, 4, "67% Cl 3p"], [16.4, 38.6, 2, "36% O 2p, 24% C 2p"], [16.5, 29.0, 2, "35% Cl 3p, 20% C 2p"], [16.6, 33.1, 2, "37% C 2p, 29% O 2p"], [18.5, 32.7, 2, "25% O 2p, 23% Cl 3p"], [23.4, 42.7, 2, "38% C 2s, 29% H 1s"], [25.6, 15.0, 4, "84% Cl 3s"], [26.5, 14.1, 2, "74% Cl 3s"], [32.2, 68.0, 2, "65% O 2s"], [281.4, 435.6, 2, "99% C 1s", "DFT's"], [523.7, 793.8, 2, "100% O 1s", "DFT's"]], "BEB_cross_section_Å²": {"12 eV": 0.0221, "15 eV": 1.6, "20 eV": 5.47, "30 eV": 11.1, "50 eV": 15.8, "70 eV": 16.8, "100 eV": 16.3, "200 eV": 12.9, "500 eV": 7.47, "1000 eV": 4.51}, "its_peak": {"eV": 74, "Å²": 16.8}, "BEB_rate_coefficient_for_Maxwellian_electrons_m³_per_s": {"kT = 2 eV": 2.1e-16, "kT = 3 eV": 2.3e-15, "kT = 5 eV": 1.8e-14, "kT = 10 eV": 1.1e-13}, "agreement": "Its first level, at 11.76 eV, is 3% above ωB97M-V's vertical ionisation energy without its spin–orbit shift. Its peak is 12% above that on Hartree–Fock's levels, and its rate at kT = 3 eV is 28% above theirs."}, "in_ωB97M-V": {"dipole_moment_D": 1.89, "mean_polarisability_Å³": 11.8}, "atoms_in_ωB97X-D3(BJ)_Å": "Si 0.000 0.000 0.000; Cl -1.724 0.595 -0.893; Cl 0.436 1.348 1.454; Cl 1.489 -0.049 -1.355; C -1.109 -1.837 1.614; O -0.154 -1.479 0.617; H -0.946 -1.255 2.526; H -2.125 -1.668 1.250; H -0.972 -2.895 1.831", "run_times": ["ωB97X-D3(BJ) relaxations of a neutral species, with its vibrations, and its single points in four functionals and with spin–orbit coupling, and its ions at that structure, its Hartree–Fock orbitals and its dipole in small fields, in PySCF (9 atoms): 323 s on 8 vCPUs (AMD EPYC).", "ωB97X-D3(BJ) single points of a neutral and its cation, with the neutral's Hartree–Fock orbitals and G0W0 levels, in PySCF (9 atoms): 114 s on 4 vCPUs (AMD EPYC)."]}